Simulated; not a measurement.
{"formula": "PrGa3(BO3)4", "space_group": "R32", "property": "band gap", "method": {"name": "HSE06, without phonons or spin–orbit coupling", "program": "our DFT code"}, "notes": ["Real 4f levels can lie within the gap, and absorb light below it.", "Coordinates of k are in the reciprocal axes of the conventional cell.", "The remaining notes are on the crystal's structure and ground state.", "Pr is calculated as trivalent, with its 4f electrons held in the core, so their moment and levels are left out. Its PAW file is pslibrary's, regenerated with an added f projector that was set by agreement with VASP.", "Pr's filled 4f level can really lie above the anions' bands, and narrow the gap greatly. Pr₂O₃'s measured optical gap is 3.9 eV (quoted by Boust et al., arXiv:2110.00400), while in our test HSE06 gave 5.3 with Pr's 4f shell frozen."], "structure": {"cell": {"a": 9.519, "c": 7.531}, "sites": [["Pr", "3a", 0, 0, 0], ["Ga", "9d", 0.5525, 0, 0], ["B", "3b", 0, 0, 0.5], ["B", "9e", 0.444, 0, 0.5], ["O", "9e", 0.5897, 0, 0.5], ["O", "9e", 0.8544, 0, 0.5], ["O", "18f", 0.0285, 0.2168, 0.1891]], "relaxed_in": "r²SCAN", "starting_structure": "a calculated one from the Alexandria database"}, "values": {"band_gap_eV": 6.6, "gap_type": "indirect", "valence_top_at": "zone-boundary point k = (0, 1, 0.5)", "conduction_bottom_at": "Γ", "least_direct_gap_eV": 6.77, "least_direct_gap_at": "Γ"}, "ground_state": {"method": "r²SCAN", "program": "our DFT code", "energy_above_hull_meV_per_atom": 7, "band_gap_eV": 5.38, "magnetic_order_without_4f_moments": "none"}, "notes_on_the_results": {"on_the_method": {"known_error": "In our tests on 19 crystals other than halides to which it gave over 6 eV, HSE06 missed the measured gap, mostly an edge of absorption, by 0.65 eV on average, and was usually too narrow."}}, "run_times": {"this_property": ["Our DFT code, HSE06 single point with band energies (20 atoms, 3×3×3 k-mesh, bands at 5 k-points): 47 s on 16 vCPUs (AMD EPYC)."]}}